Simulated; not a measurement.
{"formula": "K3GeTe3", "space_group": "C2/c", "property": "relaxed structure and formation energy", "method": {"name": "r²SCAN+rVV10", "program": "dft", "known_error": "On compounds with a large volume per atom in our tests, it missed measured formation enthalpies by 0.06 eV per atom and volumes by 1.7% on average. Its competing phases and elements may have used any of our builds. Put on one zero, their energies agreed within 0.13 meV per atom in nine of ten, but about one magnetic run in fifty ended in another state."}, "notes": ["A learned potential took the relaxation's first steps, and DFT finished it. No distortion of lower symmetry was looked for, except any that an order of spins or orbitals brings, so the crystal may be unstable against one.", "The values with spin–orbit coupling rest on a further run, with no atom moved. All the others leave it out.", "The hull is built from a list of measured and predicted phases of these elements, in the same method. Most of those were relaxed by a learned potential and then loosely by DFT, which in a few left the potential's cell as it was.", "A label such as K1 counts that element's sites, in the structure's order.", "The formation energy is relative to bcc K, diamond Ge and trigonal Te.", "The gap in r²SCAN+rVV10 is typically 20 to 30% too narrow, by our tests."], "values": {"formation_energy_eV_per_atom": -0.951, "energy_above_hull_meV_per_atom": 0, "cohesive_energy_eV_per_atom": 3.0, "band_gap_eV": 1.48, "gap_is_direct": false, "least_direct_gap_eV": 1.55, "density_g_per_cm3": 3.7, "volume_Å3_per_atom": 36.7, "magnetic_order": "none", "formation_energy_with_spin_orbit_eV_per_atom": -0.947, "band_gap_with_spin_orbit_eV": 1.41, "least_direct_gap_with_spin_orbit_eV": 1.46, "dimensions_of_bonding": 3, "is_polar": false, "nearest_neighbours_Å": {"Ge–Ge": 2.49, "Ge–Te": 2.57, "K–Te": 3.41}, "neighbours": {"K1 and K2": "6 Te at 3.41 to 3.71 Å", "K3": "7 Te at 3.54 to 4.13 Å, 2 K at 3.80 and 4.09 Å and 1 Ge at 4.08 Å [1 more Ge at 4.47 Å]", "K4": "6 Te at 3.45 to 3.88 Å", "Ge": "1 Ge at 2.49 Å and 3 Te (1 at 2.57 and 2 at 2.60 Å) [GeTe₃, with angles of 109 and 110°]", "Te1 and Te3": "1 Ge at 2.57 to 2.60 Å and 6 K at 3.48 to 3.80 Å", "Te2": "1 Ge at 2.60 Å and 7 K at 3.41 to 4.13 Å"}, "lowest_mixture_of_other_formulas": [{"formula": "K4Ge2Te5", "space_group": "P-1", "share_of_atoms": 0.725, "formation_energy_eV_per_atom": -0.818, "structure_is_by_analogy": true}, {"formula": "K5Te3", "space_group": "I4/m", "share_of_atoms": 0.264, "formation_energy_eV_per_atom": -1.177, "structure_is_from": "the Materials Project"}, {"formula": "Ge", "share_of_atoms": 0.011}], "energy_above_that_mixture_meV_per_atom": -48}, "measured": ["Measured at an unlisted temperature: a = 16.010 Å, b = 13.619 Å, c = 9.713 Å and β = 95.19° (Dittmar, Zeitschrift für anorganische und allgemeine Chemie 453, 68, 1979; COD 1524259). The relaxed volume is 2.6% smaller. In the measured cell, the relaxed fractional coordinates put every atom within 0.18 Å of its measured place.", "Measured: volume 37.66 Å³/atom (diffraction)."], "structure": {"cell": {"a": 15.949, "b": 13.439, "c": 9.633, "beta": 95.6}, "sites": [["K", "4e", 0, 0.0929, 0.25], ["K", "4e", 0, 0.3987, 0.25], ["K", "8f", 0.0895, 0.293, 0.6338], ["K", "8f", 0.2284, 0.0167, 0.7121], ["Ge", "8f", 0.1786, 0.2556, 0.042], ["Te", "8f", 0.0847, 0.1153, 0.9324], ["Te", "8f", 0.1116, 0.426, 0.9682], ["Te", "8f", 0.1895, 0.2389, 0.3124]], "relaxed_in": "r²SCAN+rVV10", "before_relaxation": {"source": "a measured one from the Crystallography Open Database", "space_group": "C2/c", "cell": {"a": 16.01, "b": 13.619, "c": 9.713, "beta": 95.19}, "sites": [["K", "4e", 0, 0.0915, 0.25], ["K", "4e", 0, 0.4033, 0.25], ["K", "8f", 0.0907, 0.2809, 0.632], ["K", "8f", 0.2363, 0.0112, 0.724], ["Ge", "8f", 0.1784, 0.2535, 0.0405], ["Te", "8f", 0.0902, 0.1096, 0.9381], ["Te", "8f", 0.1076, 0.4172, 0.9622], ["Te", "8f", 0.1887, 0.2424, 0.3077]]}}, "notes_on_the_results": {"notes": ["Another structure of this formula, one built by analogy with a form of K₃SiTe₃, in space group C2/m, lies 1 meV per atom above the crystal, which counts as a tie, and its volume is about 3% larger.", "No moments survive from a start with parallel spins.", "The band gap is indirect, from the zone-boundary point k = (1, 0, 0) to a point near k = (1, 0, −0.33). At their nearest, the two edges' k-points lie 0.22 Å⁻¹ apart. The least direct gap lies at a point near k = (1, 0, −0.33). Here k is in the reciprocal axes of the conventional cell."]}, "run_times": {"relaxation_and_ground_state": ["The learned potential PET-MAD, first guess at the structure, which DFT may not use (28 atoms): 10 s on 4 vCPUs (AMD EPYC).", "r²SCAN+rVV10 single point, 2 runs (28 atoms): 17 s (9 k-points) and 46 s (12 k-points, spin-polarised) on 4 vCPUs (Intel Xeon 6975P-C).", "r²SCAN+rVV10 relaxation, 2 runs (28 atoms): 17 s (48 k-points, 2 steps) and 22 s (12 k-points, 7 steps) on 16 vCPUs (AMD EPYC).", "r²SCAN+rVV10 single point with band energies (28 atoms, 12 k-points, bands at 49 k-points): 26 s on 16 vCPUs (AMD EPYC).", "r²SCAN+rVV10 single point with band energies (28 atoms, 12 k-points, bands at 47 k-points): 68 s on 4 vCPUs (Intel Xeon 6975P-C).", "r²SCAN+rVV10+SOC single point with band energies (28 atoms, 9 k-points, bands at 11 k-points): 36 s on 16 vCPUs (AMD EPYC).", "Together these used 36 vCPU-minutes."]}}